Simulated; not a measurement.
{"formula": "Rb2TaSeCl5", "space_group": "I4mm", "property": "Bader charges", "method": {"name": "r²SCAN+rVV10, with Bader's analysis of the density", "program": "our DFT code", "known_error": "In our tests on over 100 crystals, our DFT code's and VASP's mean charges of an element differed by 0.01 e in the median, and by about 0.3 e at most, in perchlorates, where our DFT code's match a calculation with all the electrons."}, "notes": ["Sites are numbered by element in the order of the structure's list, and are given only where an element's atoms differ by 0.05 e or more.", "A Bader charge is not an oxidation state: in a salt it's usually smaller, and in an alloy it also counts how the atoms share the space.", "Our own script averages the atoms' charges, and gives any maximum of the density on a bond between two like atoms of a non-metal or metalloid to those atoms.", "The values leave out spin–orbit coupling.", "The remaining notes are on the crystal's structure and ground state.", "The gap of a halide in r²SCAN+rVV10 is typically 25 to 35% too narrow, by our tests.", "With spin–orbit coupling a gap in r²SCAN+rVV10 is usually too narrow, so it needn't be nearer the real one than the gap without."], "structure": {"cell": {"a": 7.017, "c": 10.267}, "sites": [["Rb", "4b", 0, 0.5, 0], ["Ta", "2a", 0, 0, 0.2285], ["Se", "2a", 0, 0, 0.001], ["Cl", "2a", 0, 0, 0.4804], ["Cl", "8c", 0.2404, 0.2404, 0.2529]], "relaxed_in": "r²SCAN+rVV10", "starting_structure": "a calculated one from the Alexandria database"}, "values": {"mean_charges_e": {"Rb": 0.87, "Ta": 2.37, "Se": -0.77, "Cl": -0.67}, "charges_of_unlike_sites_e": {"Cl1": -0.73, "Cl2": -0.66}, "mean_basin_volumes_Å3": {"Rb": 27.2, "Ta": 11.6, "Se": 34.8, "Cl": 30.4}}, "ground_state": {"method": "r²SCAN+rVV10", "program": "our DFT code", "energy_above_hull_meV_per_atom": 0, "magnetic_order": "none"}, "run_times": {"this_property": ["Our DFT code, r²SCAN+rVV10 single point with Bader charges (9 atoms, 144 k-points): 32 s on 4 vCPUs (Intel Xeon)."]}}